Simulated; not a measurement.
{"formula": "ZrCuInGa", "space_group": "Pmmm", "property": "relaxed structure and formation energy", "method": {"name": "r²SCAN", "program": "dft", "known_error": "On alloys and other crystals with few anions or none in our tests, it missed measured formation enthalpies by 0.05 eV per atom and volumes by 1.5% on average. Its competing phases and elements may have used any of our builds. Put on one zero, their energies agreed within 0.13 meV per atom in nine of ten, but about one magnetic run in fifty ended in another state."}, "notes": ["A learned potential took the relaxation's first steps, and DFT finished it. No distortion of lower symmetry was looked for, except any that an order of spins or orbitals brings, so the crystal may be unstable against one.", "The hull is built from a list of measured and predicted phases of these elements, in the same method. Most of those were relaxed by a learned potential and then loosely by DFT, which in a few left the potential's cell as it was.", "In our tests the cohesive energies of 22 transition metals missed by 0.4 eV per atom on average, and a compound carries its elements' errors in proportion.", "The states at the Fermi level are averaged over about 0.1 eV.", "Our list of phases has no other structure of this formula, so none was compared."], "values": {"formation_energy_eV_per_atom": -0.36, "energy_above_hull_meV_per_atom": 61, "cohesive_energy_eV_per_atom": 4.07, "band_gap_eV": 0.0, "states_at_fermi_level_per_eV_per_atom": 0.3, "unenhanced_sommerfeld_coefficient_mJ_per_K2_per_mol_of_atoms": 0.71, "density_g_per_cm3": 7.97, "volume_Å3_per_atom": 17.67, "magnetic_order": "none", "dimensions_of_bonding": 3, "is_polar": false, "nearest_neighbours_Å": {"Cu–In": 2.86, "Zr–Ga": 2.86}, "neighbours": {"Zr": "4 Ga at 2.86 Å, 4 Cu at 2.95 Å and 4 In at 2.98 Å [cuboctahedron]", "Cu": "4 In at 2.86 Å, 4 Zr at 2.95 Å and 4 Ga at 2.98 Å [cuboctahedron]", "In": "4 Cu at 2.86 Å, 4 Ga at 2.95 Å and 4 Zr at 2.98 Å [cuboctahedron]", "Ga": "4 Zr at 2.86 Å, 4 In at 2.95 Å and 4 Cu at 2.98 Å [cuboctahedron]"}, "shortest_distances_of_other_pairs_Å": {"Zr–Zr": 4.0, "Cu–Cu": 4.0, "In–In": 4.0, "Ga–Ga": 4.0}, "lowest_mixture_of_other_formulas": [{"formula": "Zr3Cu4Ga4", "space_group": "Immm", "share_of_atoms": 0.393, "formation_energy_eV_per_atom": -0.483, "structure_is_from": "Alexandria"}, {"formula": "Zr2CuIn5", "space_group": "P4_2/mnm", "share_of_atoms": 0.286, "formation_energy_eV_per_atom": -0.335, "structure_is_by_analogy": true}, {"formula": "Zr2CuGa3", "space_group": "Cm", "share_of_atoms": 0.214, "formation_energy_eV_per_atom": -0.595, "structure_is_from": "the Materials Project"}, {"formula": "CuIn2", "space_group": "Fm-3m", "share_of_atoms": 0.107, "formation_energy_eV_per_atom": -0.078, "structure_is_by_analogy": true}], "energy_above_that_mixture_meV_per_atom": 61}, "structure": {"cell": {"a": 3.996, "b": 4.088, "c": 4.327}, "sites": [["Zr", "1a", 0, 0, 0], ["Cu", "1d", 0.5, 0, 0.5], ["In", "1g", 0, 0.5, 0.5], ["Ga", "1f", 0.5, 0.5, 0]], "relaxed_in": "r²SCAN", "before_relaxation": {"source": "a calculated one from the Alexandria database", "space_group": "Pmmm", "cell": {"a": 4.04, "b": 4.122, "c": 4.359}, "sites": [["Zr", "1a", 0, 0, 0], ["Cu", "1d", 0.5, 0, 0.5], ["In", "1g", 0, 0.5, 0.5], ["Ga", "1f", 0.5, 0.5, 0]]}}, "notes_on_the_results": {"notes": ["The formation energy is relative to ω-Zr (lower in r²SCAN than its usual form), fcc Cu, tetragonal In and α-Ga.", "No lower state came from starting with parallel or opposed spins."]}, "run_times": {"relaxation_and_ground_state": ["The learned potential PET-MAD, first guess at the structure, which DFT may not use (4 atoms): 11 s on 4 vCPUs (AMD EPYC).", "r²SCAN single point, 9 runs: from 7 s (4 atoms, 128 k-points, spin-polarised) to 17 s (8 atoms, 216 k-points, spin-polarised, light settings) on 4 vCPUs (AMD EPYC), summing to 98 s.", "r²SCAN relaxation (4 atoms, 560 k-points, 5 steps): 14 s on 4 vCPUs (AMD EPYC).", "r²SCAN relaxation (4 atoms, 2,904 k-points, 4 steps): 17 s on 16 vCPUs (AMD EPYC).", "r²SCAN single point with band energies (4 atoms, 588 k-points, bands at 498 k-points): 11 s on 4 vCPUs (AMD EPYC).", "Together these used 13 vCPU-minutes."]}}